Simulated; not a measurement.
{"formula": "Tl2MoOF5", "space_group": "I4mm", "property": "electric field gradients and quadrupole couplings", "method": {"name": "r²SCAN+U+rVV10 (U = 2.7 eV on Mo)", "program": "dft", "known_error": "In our tests on 74 crystals, none a known magnet or with a U, 83 quadrupole couplings lay typically 10% from the measured ones, but small ones can be far off, and in four salts with nearly degenerate d orbitals Fe's Mössbauer splittings were mostly 1.6 to 3 times too large."}, "notes": ["The gradients are for atoms at rest. Vzz is the tensor's principal value of largest size. A coupling is the size of eQVzz/h, for the isotope's tabulated quadrupole moment Q (Stone, IAEA, INDC(NDS)-0833, 2021). A site's number counts its element's sites in the structure's order.", "Spin–orbit coupling is left out, which can move the gradients at and beside Tl. In our tests it moved some heavy elements' by next to nothing, and Bi's in Bi₂Se₃ by over half.", "We haven't compared a gradient at Tl with measurement, so the known error doesn't cover it.", "The gradients are those of the magnetic state, whose order, uneven filling of the orbitals or slight distortion can give a site a gradient or an asymmetry that the structure's symmetry forbids. Where it makes a site's atoms differ, the largest is given. An NQR line leaves out the hyperfine field of that order, which would split it.", "The remaining notes are on the crystal's structure and ground state.", "r²SCAN+U+rVV10 can choose the wrong magnetic order, or give one to a crystal that really has none.", "A U can give moments to a compound with one d electron that really has none, as it does the metal SrVO₃, and VO₂, whose ions really pair."], "caution": "The crystal's structure or ground state is in some doubt; see the notes after the results.", "structure": {"cell": {"a": 6.021, "c": 8.596}, "sites": [["Tl", "4b", 0, 0.5, 0], ["Mo", "2a", 0, 0, 0.2529], ["O", "2a", 0, 0, 0.4514], ["F", "2a", 0, 0, 0.0179], ["F", "8c", 0.2289, 0.2289, 0.2249]], "relaxed_in": "r²SCAN+U+rVV10 (U = 2.7 eV on Mo)", "starting_structure": "a calculated one from the Alexandria database"}, "values": {"sites": {"Tl": {"Vzz_1e21_V_per_m2": -0.81, "asymmetry": 0.19}, "Mo": {"Vzz_1e21_V_per_m2": -1.79, "asymmetry": 0.0, "isotope": "95Mo", "quadrupole_coupling_size_MHz": 0.951, "highest_NQR_line_MHz": 0.285}, "O": {"Vzz_1e21_V_per_m2": -6.18, "asymmetry": 0.0, "Vzz_axis": "along c (towards a neighbouring Mo)", "isotope": "17O", "quadrupole_coupling_size_MHz": 3.83, "highest_NQR_line_MHz": 1.15}, "F1": {"Vzz_1e21_V_per_m2": 2.13, "asymmetry": 0.0}, "F2": {"Vzz_1e21_V_per_m2": 7.02, "asymmetry": 0.26}}}, "ground_state": {"method": "r²SCAN+U+rVV10", "program": "dft", "energy_above_hull_meV_per_atom": 18, "magnetic_order": "ferromagnetic", "kind_of_order_is_decided_in_this_method": false}, "notes_on_the_results": {"notes": ["By Löwdin's projections, O's p orbital along the axis of Vzz holds 1.61 electrons, and the two across it 1.51 each on average. These counts move charge from anions to cations, so they compare only between sites with like neighbours, and to about 0.03 electron. In our tests an imbalance of under 0.2 electron followed the gradient poorly.", "The remaining notes are on the crystal's structure and ground state.", "The crystal's strongest bonds, judged by their lengths, formed layers before its relaxation, and now form a three-dimensional network.", "The magnetic order is undecided, since the lowest states are too close to rank with confidence.", "The gap depends on the order: in r²SCAN+U+rVV10 and on the same k-points, another state, with opposed spins and no net moment, has a gap that is 0.13 eV wider.", "The electrons with a U may settle in several states, and this is the lowest that a search found in this cell.", "The gap in r²SCAN+U+rVV10 may be too narrow, but a U on Mo or W can also open a gap in a crystal that is really a metal."]}, "run_times": {"this_property": ["r²SCAN+U+rVV10 single point with electric field gradients (9 atoms, 6×6×6 k-mesh, spin-polarised): 35 s on 4 vCPUs (AMD EPYC).", "r²SCAN+U+rVV10 single point (9 atoms, 6×6×6 k-mesh, spin-polarised): 66 s on 4 vCPUs (Intel Xeon).", "Together these used 6.7 vCPU-minutes."]}}